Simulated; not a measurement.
{"formula": "La2Pd4CuP3", "space_group": "P-4m2", "property": "plasma frequency and Fermi velocity", "method": {"name": "r²SCAN", "program": "The DFT code and BoltzTraP2 26.3.1", "known_error": "In our tests on 28 metals, its plasma frequencies missed the measured ones by 13% in the median and were mostly too high, most of all in the magnets Fe and FeSn, at 1.7 and 2.6 times the measured."}, "notes": ["BoltzTraP2 interpolated the bands from 288 irreducible k-points. The sums over the Fermi surface are at 300 K, without spin–orbit coupling. The plasma frequency is Drude's, unscreened. All electrons are taken to have one mean free path λ, which isn't calculated. Correlations that make electrons heavier are left out."], "structure": {"cell": {"a": 4.276, "c": 9.773}, "sites": [["La", "2g", 0, 0.5, 0.2489], ["Pd", "1a", 0, 0, 0], ["Pd", "1b", 0.5, 0.5, 0], ["Pd", "2g", 0, 0.5, 0.6205], ["Cu", "1c", 0.5, 0.5, 0.5], ["P", "1d", 0, 0, 0.5], ["P", "2g", 0, 0.5, 0.8651]], "relaxed_in": "r²SCAN", "starting_structure": "a calculated one from the Alexandria database"}, "values": {"plasma_frequency_eV": 3.51, "rms_fermi_velocity_1e5_m_per_s": 4.9, "resistivity_times_mean_free_path_1e-16_ohm_m2": 20.3, "lowest_plasma_frequency_eV": 1.93, "highest_plasma_frequency_eV": 4.07, "resistivity_times_mean_free_path_along_best_axis_1e-16_ohm_m2": 15.1, "resistivity_times_mean_free_path_along_worst_axis_1e-16_ohm_m2": 64.0}, "ground_state": {"method": "r²SCAN", "program": "dft", "energy_above_hull_meV_per_atom": 86, "magnetic_order": "none"}, "notes_on_the_results": {"notes": ["The plasma frequency is 4.07 eV in the ab plane and 1.93 along c, with a root mean square of 3.51. On their own k-mesh, these sums have 0.35 states per eV and atom at the Fermi level.", "The resistivity times λ is 15.1 × 10⁻¹⁶ Ω m² in the ab plane and 64.0 along c, with a harmonic mean of 20.3."]}, "run_times": {"this_property": ["r²SCAN single point with band energies (10 atoms, 256 k-points, bands at 50 k-points): 24 s on 4 vCPUs (AMD EPYC).", "r²SCAN single point with band energies, 4 runs (10 atoms, 256 k-points): from 13 s (bands at 126 k-points) to 26 s (bands at 320 k-points) on 16 vCPUs (AMD EPYC), summing to 76 s.", "BoltzTraP2, band interpolation and Boltzmann transport, 3 runs (10 atoms, 5 bands): from 5 s (50 irreducible k-points) to 6 s (288 irreducible k-points) on 4 vCPUs (AMD EPYC), summing to 16 s.", "Together these used 23 vCPU-minutes."]}}